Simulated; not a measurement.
{"formula": "PaV3O6", "space_group": "R3", "property": "magnetic ordering temperature, exchange couplings and magnons", "method": {"name": "r²SCAN linear response, with a classical Monte Carlo", "program": "The DFT code and UppASD 6.0.2"}, "notes": ["The spins are turned slightly, with all the electrons free to relax, and the energy is mapped on E = −Σ J e·e over pairs of unit vectors, so a positive J favours parallel spins.", "In a ferrimagnet the Curie–Weiss temperature describes only the susceptibility far above the transition, and says little about the transition itself.", "The magnons are from linear spin-wave theory without anisotropy.", "The response leaves out the U with which the crystal was relaxed.", "The Curie–Weiss temperature is much rougher than an ordering temperature, and can have the wrong sign where couplings compete.", "A coupling's neighbours are the number of such pairs that an atom of its first site has, on average.", "An element's sites are numbered as they come in the structure.", "The values leave out spin–orbit coupling.", "The remaining notes are on the crystal's structure and ground state.", "Few compounds of Pa have been made, so a missing competing phase is likelier than usual.", "In our tests on oxides, the gap in r²SCAN with a U missed measured ones by 0.5 eV on average, and was about as often too wide as too narrow.", "r²SCAN+U can choose the wrong magnetic order, or give one to a crystal that really has none."], "caution": "Some of these results are doubtful; see the notes after them.", "structure": {"cell": {"a": 5.328, "c": 14.307}, "sites": [["Pa", "3a", 0, 0, 0], ["V", "3a", 0, 0, 0.2], ["V", "3a", 0, 0, 0.5068], ["V", "3a", 0, 0, 0.7008], ["O", "9b", 0.0502, 0.3654, 0.269], ["O", "9b", 0.0163, 0.6659, 0.772]], "relaxed_in": "r²SCAN+U (U = 1 eV on V)", "starting_structure": "a calculated one from the Alexandria database"}, "values": {"curie_temperature_K": 225, "mean_field_temperature_K": 311, "curie_weiss_temperature_K": -189, "model_keeps_the_order": true, "magnon_bandwidth_meV": 93, "spin_wave_stiffness_meV_Å2": 448, "exchange_stiffness_pJ_per_m": 3.1, "mean_spins_with_what_they_induce_μB": {"V1": 2.74, "V2": 2.19, "V3": 2.55}, "chief_couplings": [{"pair": "V2–V3", "distance_Å": 2.78, "neighbours": 1, "spins": "parallel", "J_meV": 16.1}, {"pair": "V2–V3", "distance_Å": 3.67, "neighbours": 3, "spins": "parallel", "J_meV": 5.3}, {"pair": "V1–V2", "distance_Å": 3.1, "neighbours": 3, "spins": "opposed", "J_meV": -14.2}, {"pair": "V1–V3", "distance_Å": 3.88, "neighbours": 3, "spins": "opposed", "J_meV": -7.4}, {"pair": "V1–V3", "distance_Å": 3.9, "neighbours": 3, "spins": "opposed", "J_meV": -9.0}, {"pair": "V3–V3", "distance_Å": 5.67, "neighbours": 6, "spins": "parallel", "J_meV": -0.47}]}, "ground_state": {"method": "r²SCAN+U", "program": "dft", "energy_above_hull_meV_per_atom": 39, "magnetic_order": "ferrimagnetic"}, "notes_on_the_results": {"notes": ["In this calculation it is an insulator, with a gap of 0.42 eV. That is judged on a k-mesh, between whose points so narrow a gap may close.", "All of one atom's couplings add up to: V1 +87.1, V2 +75.1, V3 +78.7 meV. In such a sum each counts as positive where it favours this order. The model fades them out between 7 and 14 Å, and each sum is of the faded ones, though the chief couplings are given whole. In the model, parallel spins lie 62 meV per spin above this order, with the structure held.", "In the model this order is stable against every small turn, so no spiral, canting or other order lies lower.", "The response is on a k-mesh of 245 points, with a smearing of 0.05 eV.", "With the same couplings, quantum spins that all had one S would have mean-field and Curie–Weiss temperatures (S + 1)/S times as large as these classical ones. But the model's moments differ in size, and if the real spins do too, no such factor holds."]}, "run_times": {"this_property": ["r²SCAN single point (10 atoms, 5×5×5 k-mesh, spin-polarised, light settings): 31 s on 4 vCPUs (Intel Xeon).", "r²SCAN single point with exchange couplings (10 atoms, 245 k-points, spin-polarised): 13 min on 4 vCPUs (Intel Xeon).", "UppASD, classical Heisenberg Monte Carlo temperature scan with the model's ground state and spin waves (3 spins and 417 couplings per cell, supercells of some thousands of spins): 2.0 min on 2 vCPUs (AMD EPYC).", "Together these used 60 vCPU-minutes."]}}